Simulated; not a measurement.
{"formula": "MgCo3C", "space_group": "Pm-3m", "property": "surface energy and work function", "of": {"face": "(1 1 1)", "terminations": ["MgCo3, with C at 1.09 Å beneath it as cut", "C, with MgCo3 at 1.09 Å beneath it as cut"]}, "method": {"name": "r²SCAN on a slab", "program": "dft"}, "notes": ["Those differ slightly, which adds to the error of any difference between the runs, and can by itself fail a check.", "The slab's two sides differ, so its energy and stress are their means, and any pair of numbers is in the order of the terminations.", "The slab is bare and stoichiometric. A learned potential (PET-OMat) chose its cut and starting positions, from which r²SCAN relaxed it, with its middle held.", "The remaining notes are on the crystal's structure and ground state.", "r²SCAN puts the magnetic metals Cr, Fe and Co too low in energy beside many of their compounds, so one that has been made can seem unstable, most of all where that element is among its competing phases.", "r²SCAN can give a metal moments that are too large, or that the real one lacks, and can choose the wrong order."], "caution": "Some of these results are doubtful; see the notes after them.", "structure": {"cell": {"a": 3.767}, "sites": [["Mg", "1a", 0, 0, 0], ["Co", "3c", 0, 0.5, 0.5], ["C", "1b", 0.5, 0.5, 0.5]], "relaxed_in": "r²SCAN", "starting_structure": "a calculated one from the Materials Project", "slab": {"atoms": 50, "thickness_A": 10.9, "surface_cell": {"a": 5.36, "b": 9.16, "gamma": 90.0}}}, "values": {"mean_surface_energy_J_per_m2": null, "work_function_eV": null}, "ground_state": {"method": "r²SCAN", "program": "dft", "energy_above_hull_meV_per_atom": 53, "magnetic_order": "antiferromagnetic"}, "notes_on_the_results": {"notes": ["The slab, or the cell that it's set against, may not have kept the crystal's state of spins and orbitals. So its figures are unreliable, and none is given as a value.", "The cut breaks 24.4 Co–Co (2.65 to 2.68 Å), 24.4 Mg–Co (2.65 to 2.68 Å) and 12.2 Co–C (1.86 to 1.90 Å) bonds per nm², for the two new faces together.", "The remaining notes are on the crystal's structure and ground state.", "In its magnetic order, a distortion strains the crystal by up to 1.4%, which is averaged out in the structure that is given."], "on_the_method": {"known_error": "None applies, since it gives no value."}}, "run_times": {"this_property": ["The learned potential PET-OMat, first guess at the structure, which DFT may not use (10 atoms): 10 s on 4 vCPUs (AMD EPYC).", "The learned potential PET-OMat, screening and relaxations of candidate slabs, 3 runs (at most 96 atoms): from 30 s (1 face) to 1.8 min (7 faces) on 16 vCPUs (Intel Xeon), summing to 2.8 min.", "r²SCAN relaxation in a fixed cell, 5 runs (spin-polarised, cell with vacuum): from 74 s (20 atoms, 100 k-points, 6 steps) to 10 min (50 atoms, 28 k-points, 9 steps) on 16 vCPUs, summing to 26 min.", "r²SCAN single point, 7 runs (spin-polarised): from 15 s (10 atoms, 2,025 k-points) to 7.8 min (50 atoms, 66 k-points, cell with vacuum) on 16 vCPUs (AMD EPYC), summing to 19 min.", "r²SCAN single point (40 atoms, 88 k-points, spin-polarised, cell with vacuum): 19 min on 16 vCPUs (AMD EPYC).", "Together these used 18 vCPU-hours.", "These runs were for 5 cuts of its faces together."]}}